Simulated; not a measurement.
{"formula": "Ba2CdThS5", "space_group": "Cmc2_1", "property": "orbital make-up of the electronic states", "method": {"name": "r²SCAN+rVV10, with Löwdin's projections of the states", "program": "our DFT code", "known_error": "In our tests on 61 crystals, our DFT code and VASP agreed within 0.05 eV on a centre and 1 point on a share nine times in ten, but another choice of orbitals often changes a share by 10 to 60% of itself, and typically moves a centre by 0.1 eV, or by 0.3 for an early metal's d and 0.7 for a metal's p."}, "notes": ["Our DFT code projects the states on free atoms' orbitals, made orthogonal by Löwdin's method, and our own script averages over energy, so counts and shares are approximate.", "A shell's centre is the mean energy of the middle 80% of its filled states, over all its element's atoms, and its marks are the means around their 10% and 90% points. Its count includes its share of the bonds, so a formally empty shell has one too.", "In our tests against measurement (in arXiv:1505.05245 and arXiv:2007.11150), r²SCAN put the d states of Zn and Cd 1.6 to 3.2 eV too high.", "Energies are from the valence-band top, and states are counted down to −12 eV, or −17 for Ba 5p, Cd 4d, Th 6d and S 3p. A shell may have gaps between its marks, so its centre is a mean and needn't be a level. Weight in a distant band can pull a mark far out, and the centre too.", "The shares of the highest filled and the lowest empty state are means over any states that are degenerate with them. Those within 0.3 eV can differ, since a flatter band nearby can outweigh that state.", "In reality the 5f states of Th are much changed by spin–orbit coupling and by correlation, which are left out, so their figures are only a rough guide.", "The rest of the states lies in shells that aren't named, such as most elements' outer s, or in no orbital, as between the atoms. Most metals' empty p shells aren't projected on, so their neighbours' counts and shares take in part of that weight.", "The empty d shell of Ba is projected on for the shares, and not for the counts.", "The d shells of Ba and Th are wide enough to take in part of the neighbours' states, so their weight in the filled states can be too high.", "The f shell of Th is empty in the free atom, so its count is mixed in from other states, and its weight in the filled states depends much on the projection.", "r²SCAN puts the empty f levels of Th too low, so their share of the lowest empty states can be too high.", "These states are calculated without spin–orbit coupling, which would split Ba 5p, Th 5f and Th 6d.", "The remaining notes are on the crystal's structure and ground state.", "The gap in r²SCAN+rVV10 is typically 20 to 30% too narrow, by our tests."], "caution": "The crystal's structure or ground state is in some doubt; see the notes after the results.", "values": {"filled_shells": {"Ba 5p": {"electrons_per_atom": 6.0, "centre_eV": -11.7, "lower_mark_eV": -12.4, "upper_mark_eV": -10.5}, "Cd 4d": {"electrons_per_atom": 10.0, "centre_eV": -7.38, "lower_mark_eV": -7.7, "upper_mark_eV": -7.2}, "Th 6d": {"electrons_per_atom": 2.3, "centre_eV": null, "lower_mark_eV": null, "upper_mark_eV": -1.2}, "Th 5f": {"electrons_per_atom": 0.7, "centre_eV": -1.17, "lower_mark_eV": -4.3, "upper_mark_eV": -0.4}, "S 3p": {"electrons_per_atom": 5.0, "centre_eV": -1.46, "lower_mark_eV": -3.0, "upper_mark_eV": -0.4}}, "shares_within_0.3_eV_of_the_valence_band_top_percent": {"S 3p": 87, "Ba 5d": 4, "Th 5f": 2, "Cd 4d": 2, "Th 6d": 1, "the rest": 4}, "shares_within_0.3_eV_of_the_conduction_band_bottom_percent": {"Th 6d": 50, "Ba 5d": 27, "S 3p": 9, "Th 5f": 4, "the rest": 11}, "shares_of_the_highest_filled_state_percent": {"S 3p": 86, "Ba 5d": 4, "Th 5f": 3, "Cd 4d": 3, "Th 6d": 1, "the rest": 3}, "shares_of_the_lowest_empty_state_percent": {"Th 6d": 48, "Ba 5d": 33, "S 3p": 7, "Th 5f": 1, "the rest": 11}}, "structure": {"cell": {"a": 4.235, "b": 17.837, "c": 12.951}, "sites": [["Ba", "4a", 0, 0.1084, 0], ["Ba", "4a", 0, 0.1265, 0.3842], ["Cd", "4a", 0, 0.4804, 0.2265], ["Th", "4a", 0, 0.2084, 0.6811], ["S", "4a", 0, 0.0548, 0.6327], ["S", "4a", 0, 0.2866, 0.0392], ["S", "4a", 0, 0.3061, 0.3218], ["S", "4a", 0, 0.3622, 0.6879], ["S", "4a", 0, 0.4972, 0.9141]], "relaxed_in": "r²SCAN+rVV10", "starting_structure": "a calculated one from the Alexandria database"}, "ground_state": {"method": "r²SCAN+rVV10", "program": "our DFT code", "energy_above_hull_meV_per_atom": 23, "magnetic_order": "none"}, "notes_on_the_results": {"notes": ["Part of Th 6d lies far down, among the s bands, which pull its lower mark down to −11.5 eV, and can pull its centre too, which comes out at −3.50 eV, so neither is given as a value.", "The highest energy at which Ba 5p holds most of the states is −11.41 eV, with no empty range between that and the next filled states.", "The remaining notes are on the crystal's structure and ground state.", "The crystal's relaxation moved far from the starting structure."]}, "run_times": {"this_property": ["Our DFT code, r²SCAN+rVV10 single point with density of states, 2 runs (18 atoms, 108 k-points, 980-point k-mesh for the density of states): 2.3 to 2.4 min each on 16 vCPUs (Intel Xeon).", "Of these, the runs added for the analysis of the shells (methods run: r²SCAN+rVV10) used 36 vCPU-minutes.", "Of these, the runs added for the analysis of the band edges (methods run: r²SCAN+rVV10) used 38 vCPU-minutes.", "A calculation may also rest on runs that weren't added for it."]}}